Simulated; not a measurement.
{"formula": "ScMg2Pd2", "space_group": "C2/m", "property": "Bader charges", "method": {"name": "r²SCAN, with Bader's analysis of the density", "program": "our DFT code", "known_error": "In our tests on over 100 crystals, our DFT code's and VASP's mean charges of an element differed by 0.01 e in the median, and by about 0.3 e at most, in perchlorates, where our DFT code's match a calculation with all the electrons."}, "notes": ["A Bader charge is not an oxidation state: in a salt it's usually smaller, and in an alloy it also counts how the atoms share the space.", "Our own script averages the atoms' charges, and gives any maximum of the density on a bond between two like atoms of a non-metal or metalloid to those atoms.", "Electrons between the atoms, as in an electride, count as an atom's unless the density has a maximum there."], "values": {"mean_charges_e": {"Sc": 1.5, "Mg": 1.47, "Pd": -2.22}, "mean_basin_volumes_Å3": {"Sc": 11.8, "Mg": 6.6, "Pd": 31.4}}, "structure": {"cell": {"a": 8.395, "b": 4.278, "c": 5.934, "beta": 124.52}, "sites": [["Sc", "2a", 0, 0, 0], ["Mg", "4i", 0.2033, 0, 0.6362], ["Pd", "4i", 0.4093, 0, 0.2074]], "relaxed_in": "r²SCAN", "starting_structure": "a calculated one from the Alexandria database"}, "ground_state": {"method": "r²SCAN", "program": "our DFT code", "energy_above_hull_meV_per_atom": 62, "magnetic_order": "none"}, "run_times": {"this_property": ["Our DFT code, r²SCAN single point with Bader charges (5 atoms, 1,008 k-points): 16 s on 4 vCPUs (AMD EPYC)."]}}